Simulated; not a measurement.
{"conductor": "Mo (bcc)", "grain_boundary": "asymmetric 52.2° boundary (3 -4 0)/(2 -11 10) (Σ75)", "guest": "O", "series": ["One O atom in each repeat of the asymmetric 52.2° boundary (3 -4 0)/(2 -11 10) (Σ75) of Mo (bcc)"], "method_of_the_energies": "Plane-wave PAW DFT in our DFT code, at 0 K, without vibrations or spin–orbit coupling. The periodic cell has 296 atoms, and two boundaries about 16 Å apart, which an inversion makes alike. r²SCAN relaxed its atoms (to 0.015 eV/Å, on a coarser mesh, and without the program's test for saddles) and its third vector. The energies are single points on a mesh of 14 k-points in the whole zone, in a single layer along the normal, with a Gaussian smearing of 0.15 eV extrapolated to none, and with the search for lower electronic states on. Those in PBEsol and RPBE are on r²SCAN's structures, scaled evenly to each method's own bulk volume. The plane waves fade out smoothly around 540 eV in r²SCAN, 510 eV in PBEsol and 510 eV in RPBE. The segregation energy is the cost of moving the guest to the boundary from the perfect crystal, so a negative one favours the boundary. In the perfect crystal the guest has the lowest of 3 forms that r²SCAN relaxed, in holes that a learned potential proposed or in an atom's place. That cell is fixed, and has 144 sites and 64 k-points. Any of the host's atoms that are gained or lost count at the bulk's energy. The clean boundary has the same cutoffs and k-points.", "method_of_the_resistance": "Landauer transmission at zero bias between two semi-infinite perfect crystals, from plane-wave PAW DFT in our DFT code, in r²SCAN, PBEsol and LAK (the meta-GGA of Lebeda, Aschebrock and Kümmel), all on one structure. The junction's potential comes from a slab of 437 atoms, with about 15 Å or more of each crystal, k-points that span 38 Å or more, a Gaussian smearing of 0.1 eV and no search for lower electronic states. Each crystal's potential comes from a bulk run of its own. The plane waves fade out smoothly around 540 eV in r²SCAN, 510 eV in PBEsol and 570 eV in LAK. The conductance per area, G, is averaged over the electrons' energies at 300 K, with the atoms at rest, and is summed over 32 inequivalent k-points in r²SCAN, on a fixed mesh of 10×6. With G₁ and G₂ the perfect crystals' ballistic conductances, the specific resistance is 1/G − (1/G₁ + 1/G₂)/2, a formula that takes the arriving electrons' directions to be randomised. 1 fΩ m² is 10⁻¹⁵ Ω m². The junction is one boundary of the periodic cell, cut midway to the next on each side, and not relaxed again. The program's second, refined self-consistent run was left out.", "structure_found_by": "The clean boundary is the lowest that r²SCAN relaxed after a search on learned potentials. The learned potential PET-MAD relaxed one O atom in each of 250 of the boundary's holes, which gave 142 unlike sites that lie within 4 Å of its plane and beside a disturbed atom. This series takes that potential's three lowest, and others spread evenly over its ranks. This one was number 11 from the lowest, and r²SCAN relaxed it, with no annealing. The guests repeat with the cell.", "tests": "For three lone O and C atoms at such boundaries in Ru and Cu, finer meshes at the boundary changed the segregation energy by at most 0.025 eV (2.5%). A finer sum over k-points, with 15 Å of each crystal in place of 11, changed the added resistance by at most 3% of itself. Thicker grains weren't tested with a guest. Without one, grains about 1.7 times as thick changed the resistance by 7% in MoSi2, by 4% in Cu and by under 2% in seven other conductors. On 15 ordered grain boundaries in 11 conductors, 25 Å of each crystal in the slab changed the resistance by at most 0.5%. As a second code, SIESTA with TBtrans repeated 21 of our smaller general boundaries and faults in PBEsol, on the same structures and by the same formula. Of those, 9 had guests, and all were drawn at random. Our DFT code's whole resistance differed from SIESTA's by a median 0.9%, and by at most 19%.", "lab_check": "We found no usable measurement of what a known amount of an impurity adds to a boundary's resistance. On elemental metals' clean boundaries this method missed its lab check, as in earlier studies, since real polycrystals resisted up to several times as much. These energies haven't been compared with measurements.", "geometry": {"chosen": "At random, from the boundaries with unlike planes on the two sides that fit a small periodic cell, are turned by over 15° and lie over 10° from a symmetric one, leaving out those near Σ3 to Σ11. It stands for a general boundary, but isn't a draw from a real film's.", "lower grain": {"plane": "(3 -4 0)", "along_x": "[0 0 -1]"}, "upper grain": {"plane": "(2 -11 10)", "along_x": "[-1 -2 -2]"}, "disorientation_deg": 52.2, "that_smallest_equivalent_rotation's_axis_from_the_boundary's_normal_deg": 90, "sigma": 75, "largest_strain_of_either_grain_in_the_plane_percent": 0.0, "r²SCAN_lattice_constants_A": [3.151, 3.151, 3.151]}, "guests_per_nm2": 0.67, "segregation_energy_eV": {"r²SCAN": -2.22, "PBEsol": -2.18, "RPBE": -2.11}, "resistance": {"r²SCAN": {"specific_resistance_fOhm_m2": 1.01, "conductance_per_fOhm_m2": 0.5386, "perfect_crystal's_ballistic_conductance_per_fOhm_m2": {"lower grain": 1.19, "upper grain": 1.17}, "percent_of_channels_reflected": {"lower grain": 54.6, "upper grain": 53.9}, "percent_that_must_reflect_for_want_of_a_channel_at_the_same_wavevector_of_this_cell": {"lower grain": 6.0, "upper grain": 4.0}, "change_in_the_resistance_on_every_other_k_point_percent": 0.0}, "PBEsol": {"specific_resistance_fOhm_m2": 0.962, "conductance_per_fOhm_m2": 0.5604, "perfect_crystal's_ballistic_conductance_per_fOhm_m2": {"lower grain": 1.22, "upper grain": 1.21}, "percent_of_channels_reflected": {"lower grain": 54.2, "upper grain": 53.6}, "percent_that_must_reflect_for_want_of_a_channel_at_the_same_wavevector_of_this_cell": {"lower grain": 5.0, "upper grain": 4.0}, "change_in_the_resistance_on_every_other_k_point_percent": 0.1}, "LAK": {"specific_resistance_fOhm_m2": 1.07, "conductance_per_fOhm_m2": 0.5138, "perfect_crystal's_ballistic_conductance_per_fOhm_m2": {"lower grain": 1.15, "upper grain": 1.13}, "percent_of_channels_reflected": {"lower grain": 55.1, "upper grain": 54.4}, "percent_that_must_reflect_for_want_of_a_channel_at_the_same_wavevector_of_this_cell": {"lower grain": 6.0, "upper grain": 4.0}, "change_in_the_resistance_on_every_other_k_point_percent": 0.2}}, "its_range_across_methods_as_percent_of_their_mean": 10.3, "resistivity_that_one_such_boundary_across_a_line_every_10_nm_would_add_uOhm_cm": {"r²SCAN": 10.1, "PBEsol": 9.62, "LAK": 10.7}, "the_clean_boundary": {"r²SCAN_energy_J_m2": 2.03, "specific_resistance_fOhm_m2": {"r²SCAN": 0.945, "PBEsol": 0.906, "LAK": 0.999}}, "added_resistance": {"fOhm_m2": {"r²SCAN": 0.063, "PBEsol": 0.056, "LAK": 0.068}, "as_percent_of_the_clean": {"r²SCAN": 6.7, "PBEsol": 6.2, "LAK": 6.8}, "agreement": "Every method has the resistance rise.", "fOhm_m2_on_every_other_k_point": {"r²SCAN": 0.067, "PBEsol": 0.057, "LAK": 0.071}}, "the_boundary": {"about": "In r²SCAN, against the perfect crystal with as many atoms. An atom is disturbed if its dozen or so nearest neighbours lie, as a root mean square, over 0.27 Å from their places on either side. Those counts, the distances and the holes are of the host's atoms alone. A guest's neighbours reach to 1.25 times its shortest bond to another element, allowing for the atoms' sizes.", "guests": [{"height_over_the_boundary's_plane_A": 0.5, "neighbours_A": [["Mo", 2.04], ["Mo", 2.06], ["Mo", 2.08], ["Mo", 2.18], ["Mo", 2.35]], "Voronoi_volume_A3": 11.9, "Bader_charge_e": -1.25}], "the_guest_in_the_bulk": {"sort": "an added atom", "neighbours_A": [["Mo", 1.94], ["Mo", 1.94], ["Mo", 2.12], ["Mo", 2.2], ["Mo", 2.28], ["Mo", 2.42]], "Voronoi_volume_A3": 9.8, "Bader_charge_e": -1.28}, "farthest_that_a_host_atom_moved_A": 0.37, "with_the_guests": {"repeat's_area_A2": 148.9, "excess_volume_A3_per_A2": 0.28, "disturbed_atoms_per_nm2": 31.6, "thickness_of_their_layer_A": 5.3, "change_in_pairs_within_3.8_A_per_nm2": {"Mo–Mo": -8.7}, "shortest_distances_A": {"Mo–Mo": {"here": 2.42, "in_the_bulk": 2.73}}, "roomiest_hole's_distance_to_its_atoms_A": {"here": 2.34, "in_the_bulk": 1.76}}, "clean": {"repeat's_area_A2": 148.9, "excess_volume_A3_per_A2": 0.23, "disturbed_atoms_per_nm2": 31.6, "thickness_of_their_layer_A": 5.2, "change_in_pairs_within_3.8_A_per_nm2": {"Mo–Mo": -7.4}, "shortest_distances_A": {"Mo–Mo": {"here": 2.39, "in_the_bulk": 2.73}}, "roomiest_hole's_distance_to_its_atoms_A": {"here": 2.23, "in_the_bulk": 1.76}}}, "structure": {"repeat_in_the_plane_A": [[9.4523, 0.0, 0.0], [-3.1508, 15.7539, 0.0]], "lower_crystal": {"fills_the_heights_below_A": -0.158, "vectors_A": [[-3.1508, 0.0, 0.0], [0.0, -15.7539, 0.0], [1.5754, -2.2055, 0.3151]], "atoms_A": [["Mo", 4.726, 7.877, 0.0]]}, "atoms_between_A": [["Mo", 4.727, 7.879, -0.003], ["Mo", -1.575, 7.877, 0.0], ["Mo", 1.575, 7.875, 0.003], ["Mo", 3.178, 5.673, 0.298], ["Mo", 6.326, 5.67, 0.3], ["Mo", 0.026, 5.67, 0.306], ["Mo", 1.612, 3.462, 0.605], ["Mo", 4.763, 3.463, 0.608], ["Mo", 7.912, 3.462, 0.616], ["Mo", 3.17, 1.248, 0.928], ["Mo", 0.012, 1.25, 0.93], ["Mo", 6.313, 1.252, 0.932], ["Mo", -1.593, 14.806, 1.268], ["Mo", 4.703, 14.811, 1.277], ["Mo", 1.555, 14.81, 1.285], ["Mo", 6.257, 12.621, 1.592], ["Mo", -0.041, 12.623, 1.594], ["Mo", 3.105, 12.619, 1.603], ["Mo", -1.621, 10.403, 1.895], ["Mo", 4.682, 10.411, 1.908], ["Mo", 1.535, 10.407, 1.908], ["Mo", -0.002, 8.181, 2.201], ["Mo", 6.287, 8.177, 2.206], ["Mo", 3.149, 8.183, 2.216], ["Mo", 4.761, 5.99, 2.522], ["Mo", 1.612, 5.974, 2.522], ["Mo", 7.916, 5.981, 2.522], ["Mo", 3.209, 3.798, 2.79], ["Mo", 6.363, 3.806, 2.799], ["Mo", 0.056, 3.79, 2.8], ["Mo", 1.616, 1.557, 3.087], ["Mo", 4.773, 1.564, 3.108], ["Mo", 7.909, 1.555, 3.121], ["Mo", 6.254, 15.108, 3.497], ["Mo", -0.037, 15.096, 3.523], ["Mo", 3.099, 15.111, 3.538], ["Mo", -1.655, 12.943, 3.801], ["Mo", 4.645, 12.968, 3.818], ["Mo", 1.495, 12.974, 3.841], ["Mo", -0.081, 10.755, 4.064], ["Mo", 6.214, 10.747, 4.075], ["Mo", 3.069, 10.729, 4.09], ["Mo", -1.613, 8.475, 4.355], ["Mo", 1.591, 8.461, 4.389], ["Mo", 4.703, 8.493, 4.426], ["Mo", 3.225, 6.284, 4.758], ["Mo", 0.058, 6.249, 4.766], ["Mo", 6.374, 6.267, 4.78], ["Mo", 4.86, 4.123, 5.006], ["Mo", 1.703, 4.088, 5.011], ["Mo", 8.006, 4.112, 5.028], ["Mo", 3.28, 1.866, 5.157], ["Mo", 0.138, 1.878, 5.175], ["Mo", 6.413, 1.901, 5.202], ["Mo", -1.728, 15.397, 5.73], ["Mo", 4.521, 15.374, 5.874], ["Mo", 1.383, 15.391, 6.052], ["Mo", 6.106, 13.312, 6.106], ["Mo", 2.917, 13.245, 6.123], ["Mo", -0.225, 13.256, 6.166], ["Mo", 1.402, 11.025, 6.211], ["Mo", 4.56, 11.107, 6.219], ["Mo", -1.781, 11.076, 6.23], ["Mo", -0.099, 8.792, 6.336], ["Mo", 6.258, 8.741, 6.488], ["Mo", 3.158, 8.824, 6.588], ["Mo", 1.704, 6.499, 7.058], ["Mo", 3.417, 4.183, 7.133], ["Mo", 4.972, 6.561, 7.137], ["Mo", 8.102, 6.608, 7.224], ["Mo", 8.224, 1.928, 7.231], ["Mo", 1.997, 1.865, 7.256], ["Mo", 0.27, 4.199, 7.264], ["Mo", 6.627, 4.436, 7.294], ["Mo", 5.137, 2.169, 7.33], ["O", 3.233, 5.909, 8.275], ["Mo", 1.123, 8.859, 8.419], ["Mo", -1.552, 9.519, 8.455], ["Mo", 2.7, 11.082, 8.475], ["Mo", 5.284, 10.22, 8.481], ["Mo", 4.262, 13.274, 8.509], ["Mo", 0.024, 11.743, 8.52], ["Mo", 6.856, 12.45, 8.529], ["Mo", 1.559, 13.965, 8.612], ["Mo", -1.081, 14.739, 8.626], ["Mo", 5.749, 15.461, 8.743], ["Mo", 6.242, 0.355, 8.981], ["Mo", 3.542, 1.074, 9.228], ["Mo", 0.802, 1.996, 9.431], ["Mo", 7.653, 2.77, 9.474], ["Mo", 2.388, 4.16, 9.593], ["Mo", 5.04, 3.407, 9.602], ["Mo", -0.222, 4.975, 9.691], ["Mo", 6.624, 5.661, 9.773], ["Mo", 4.151, 6.348, 10.063], ["Mo", 1.466, 7.061, 10.179], ["Mo", -1.117, 7.784, 10.234], ["Mo", 5.714, 8.489, 10.297], ["Mo", 3.139, 9.28, 10.436], ["Mo", 0.509, 10.08, 10.613], ["Mo", -2.117, 10.781, 10.664], ["Mo", 4.717, 11.519, 10.703], ["Mo", 2.087, 12.277, 10.776], ["Mo", -0.567, 13.0, 10.833], ["Mo", 6.265, 13.734, 10.889], ["Mo", 3.635, 14.46, 10.992], ["Mo", 0.975, 15.155, 11.129], ["Mo", 1.473, 0.137, 11.261], ["Mo", 8.279, 0.87, 11.372], ["Mo", 5.647, 1.598, 11.491], ["Mo", 2.998, 2.344, 11.616], ["Mo", 0.378, 3.099, 11.747], ["Mo", 7.212, 3.832, 11.836], ["Mo", 4.581, 4.566, 11.93], ["Mo", 1.959, 5.281, 12.053], ["Mo", -0.654, 6.018, 12.173], ["Mo", 6.222, 6.763, 12.296], ["Mo", 3.6, 7.502, 12.396], ["Mo", 0.975, 8.24, 12.506], ["Mo", -1.649, 8.986, 12.612], ["Mo", 5.202, 9.719, 12.704], ["Mo", 2.6, 10.47, 12.807], ["Mo", -0.038, 11.22, 12.909], ["Mo", 6.781, 11.958, 12.99], ["Mo", 4.16, 12.68, 13.074], ["Mo", 1.523, 13.409, 13.172], ["Mo", -1.116, 14.145, 13.27], ["Mo", 5.695, 14.867, 13.372], ["Mo", 3.061, 15.592, 13.484], ["Mo", 3.579, 0.571, 13.601], ["Mo", 0.935, 1.3, 13.705], ["Mo", 7.751, 2.031, 13.816], ["Mo", 5.128, 2.761, 13.932], ["Mo", 2.506, 3.503, 14.033], ["Mo", -0.126, 4.24, 14.147], ["Mo", 6.703, 4.975, 14.254], ["Mo", 4.093, 5.714, 14.354], ["Mo", 1.481, 6.455, 14.469], ["Mo", -1.133, 7.194, 14.58], ["Mo", 5.694, 7.939, 14.684], ["Mo", 3.08, 8.683, 14.794], ["Mo", 0.463, 9.423, 14.9], ["Mo", 7.29, 10.16, 15.0], ["Mo", 4.673, 10.903, 15.1], ["Mo", 2.049, 11.64, 15.201], ["Mo", -0.58, 12.371, 15.306], ["Mo", 6.243, 13.102, 15.405], ["Mo", 3.609, 13.829, 15.507], ["Mo", 0.974, 14.559, 15.614], ["Mo", -1.661, 15.286, 15.722]], "upper_crystal": {"fills_the_heights_above_A": 15.774, "vectors_A": [[-9.4523, 0.0, 0.0], [3.1508, -15.7539, 0.0], [-2.6256, 0.7352, 0.105]], "atoms_A": [["Mo", 1.49, -0.468, 15.722]]}}, "run_times": ["relaxations of the guest in the boundary's holes, on the learned potential PET-MAD (296 atoms): 1,130 s on 32 vCPUs (AMD EPYC).", "r²SCAN relaxation of the boundary with its guest, in our DFT code (296 atoms): 31 s on one H200.", "r²SCAN single points of the grains' perfect crystals, in our DFT code, 2 runs (1 atoms): 7 to 11 s each on one H200.", "r²SCAN relaxation of the clean boundary, in our DFT code (294 atoms): 13 s on one H200.", "relaxations of the guest in the perfect crystal's holes, on the learned potential PET-MAD (145 atoms): 72 s on 32 vCPUs (AMD EPYC).", "r²SCAN relaxation of the guest in the perfect crystal, in our DFT code, 3 runs (144 to 145 atoms): 22 to 33 s each on one H200.", "r²SCAN single point of the perfect supercell, in our DFT code, 2 runs (144 atoms): 8 to 79 s each on one H200.", "r²SCAN single point of the guest in the perfect crystal, in our DFT code (145 atoms): 90 s on one H200.", "PBEsol relaxation of the bulk, in our DFT code (1 atoms): 7 s on 16 vCPUs (AMD EPYC).", "PBEsol single point of the guest in the perfect crystal, in our DFT code (145 atoms): 57 s on one H200.", "PBEsol single point of the perfect supercell, in our DFT code (144 atoms): 38 s on one H200.", "RPBE relaxation of the bulk, in our DFT code (1 atoms): 9 s on 16 vCPUs (AMD EPYC).", "RPBE single point of the guest in the perfect crystal, in our DFT code (145 atoms): 58 s on one H200.", "RPBE single point of the perfect supercell, in our DFT code (144 atoms): 38 s on one H200.", "r²SCAN single point of the bicrystal with its guests, in our DFT code (296 atoms): 165 s on one H200.", "PBEsol single point of the bicrystal with its guests, in our DFT code (296 atoms): 102 s on one H200.", "PBEsol single points of the grains' perfect crystals, in our DFT code (1 atoms): 12 s on one H200.", "RPBE single point of the bicrystal with its guests, in our DFT code (296 atoms): 100 s on one H200.", "RPBE single points of the grains' perfect crystals, in our DFT code (1 atoms): 12 s on one H200.", "r²SCAN single point of the bicrystal, in our DFT code (294 atoms): 154 s on one H200.", "PBEsol single point of the bicrystal, in our DFT code (294 atoms): 83 s on one H200.", "RPBE single point of the bicrystal, in our DFT code (294 atoms): 97 s on one H100.", "r²SCAN transmission in our DFT code, 2 runs (436 to 437 atoms): 520 to 521 s each on one H200.", "PBEsol transmission in our DFT code, 2 runs (436 to 437 atoms): 451 to 456 s each on one H200.", "LAK transmission in our DFT code (437 atoms): 1,068 s on one H100.", "LAK transmission in our DFT code (436 atoms): 591 s on one H200.", "r²SCAN relaxation of the boundary with its guests taken out again, in our DFT code (294 atoms): 29 s on one H100."]}